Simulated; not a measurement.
{"formula": "GeSi3", "space_group": "P-4m2", "property": "a dopant's or impurity's charge states, levels and formation energy", "of": {"defect": "Pd on Ge's site"}, "series": ["Guests on Ge's site in GeSi3 (P-4m2)", "Pd on Ge's site in different crystals"], "results": {"r²SCAN": {"method": {"name": "r²SCAN supercell at one k-point, searched from several starting structures in PBEsol, corrected for its size, and set against HSE06's band edges, with the energies of the states that are stable or nearly so from a larger supercell of 96 atoms at four k-points", "program": "VASP 6.6.1 for the supercells and the alignment of the band edges, and our DFT code for the host's permittivities, gap in HSE06 and competing phases, with our own scripts for the search, the relaxations and the size correction", "known_error": "As it's run here, against 33 measured levels of 4d and 5d metals on a site (21 in Si or Ge), this method was 0.18 eV off on average, or 14% of the gap (35% at worst), and mostly too high, where guessing mid-gap is 26% off. Any that it didn't find in the gap (5) count as at its edge. That passed our mark. For impurities of all sorts it missed our pass mark in Ge, since it lacked over a fifth of the levels and it often mistook the change from one guest to another: 29 levels were 24% of the gap off on average, and mostly too high. The tests of the method as it's run here weren't blind: the calculation, and our rules for which values count, were refined after results on those cases had been seen, though nothing was fitted to them. Formation energies were checked only for 8 interstitial 3d metals in Si, and were 0.43 eV (16%) from measured ones on average, and mostly too low.", "formation_energies": "They are VASP's, all raised by 0.02 eV, which is our DFT code's difference from it on single points at a charge of 0, each with its own elements. That is because VASP's PAW files here are lighter."}, "values": {"host_band_gap_in_HSE06_eV": 0.92, "stable_charges": [1, 0, -1], "transition_levels": [{"charges": "+1/0", "above_valence_band_eV": 0.24, "below_conduction_band_eV": 0.68}, {"charges": "0/-1", "above_valence_band_eV": 0.88, "below_conduction_band_eV": 0.05}], "formation_energy_with_fermi_level_at_valence_band_top_eV": {"+2": 1.81, "+1": 1.77, "0": 2.02, "-1": 2.89, "-2": 4.19}, "formation_energy_with_fermi_level_in_mid_gap_eV": 2.02, "growth_for_these_energies": {"favours_the_defect": "most", "chemical_potentials_from_elements_at_0_K_eV": {"Pd": -1.02, "Ge": 0.0}, "in_equilibrium_with": ["the phases into which the crystal would decompose, in its place", "elemental Ge", "elemental Si", "solid Pd₂Si from the Materials Project"]}, "unpaired_electrons": {"+1": 1, "0": 0, "-1": 1}, "capture_of_a_carrier": {"check_of_the_relaxation_energy": {"method": "r²SCAN in VASP, on its own structures, corrected for each cell's size", "in_the_first_supercell_at_one_k_point_eV": 0.14, "in_96_atoms_with_four_k_points_eV": 0.12}, "charge_before": 1, "captures": "electron", "zero_phonon_line_eV": 0.68, "relaxation_energy_eV": 0.14, "mean_phonon_energy_meV": 30, "huang_rhys_factor": 4.6, "classical_barrier_to_nonradiative_capture_eV": 0.52, "emission_peak_if_radiative_eV": 0.54, "emission_width_at_300_K_eV": 0.21}}, "bader_charges": {"method": "Bader's partition of r²SCAN's density in our DFT code, on VASP's structures and spins, in units of e. They are usually much smaller than formal charges.", "doubt": "For this defect, or for many in silicon, our DFT code warned of the partition, or left some electrons in basins without a nucleus. So all these charges may be far off.", "by_the_cell's_charge": {"+1": {"guest": -0.97, "atom_that_it_replaces": -0.38, "nearest_neighbours": [{"element": "Si", "count": 4, "mean_charge": 0.28, "in_the_perfect_crystal": 0.17}]}, "0": {"guest": -1.02, "atom_that_it_replaces": -0.38, "nearest_neighbours": [{"element": "Si", "count": 4, "mean_charge": 0.31, "in_the_perfect_crystal": 0.17}]}, "−1": {"guest": -1.07, "atom_that_it_replaces": -0.38, "nearest_neighbours": [{"element": "Si", "count": 4, "mean_charge": 0.38, "in_the_perfect_crystal": 0.17}]}}}, "second_code": {"method": "Our DFT code repeated the stable states in r²SCAN as single points on VASP's structures and spins, with its own PAW files and its own energies of the elements. It then searched each for a lower electronic state, with the spin free and the atoms held. The structures, the band edges, any change in a larger supercell and any hydrogen-like estimate are taken from the first calculation, so those aren't checked.", "levels_above_valence_band": {"(+1/0)": {"VASP_eV": 0.24, "dft_eV": 0.25, "difference_as_percent_of_the_gap": 0.8}, "(0/−1)": {"VASP_eV": 0.88, "dft_eV": 0.87, "difference_as_percent_of_the_gap": -0.8}}, "formation_energy_from_the_elements_in_mid_gap": {"VASP_eV": 0.97, "dft_eV": 0.99, "difference_as_percent": 2.4}, "search_by_charge": {"+1": "It found no state more than 0.05 eV lower.", "0": "It found no state more than 0.05 eV lower.", "−1": "It found no state more than 0.05 eV lower."}}, "g0w0": {"method": "Our DFT code ran G₀W₀ from r²SCAN, without spin–orbit coupling, on the host's own cell, with a k-mesh of 4×4×3, and on the defect's closed shells, with the supercell's 48 sites and one k-point. A closed shell's quasiparticle gives the level with the atoms held, and our own code corrects that for the cell's size, taking its charge as a point. VASP's energy of the relaxation that follows is added where an electron leaves, and subtracted where one arrives. A level that takes several electrons at once is the mean of its steps. These levels weren't converged in the cell's size or checked against measurements, and a d or f level can depend strongly on the functional from which G₀W₀ starts.", "host's_gap_eV": 1.05, "levels": {"(+1/0)": {"r²SCAN's_level_as_percent_of_HSE06's_gap": 26, "G₀W₀'s_level_above_its_valence_band_eV": 0.26, "as_percent_of_its_gap": 24, "steps": [{"from_charge": 0, "to_charge": 1, "G₀W₀'s_level_with_the_atoms_held_eV": 0.06, "r²SCAN's_relaxation_energy_eV": 0.12, "change_in_a_larger_supercell_eV": 0.08}]}, "(0/−1)": {"r²SCAN's_level_as_percent_of_HSE06's_gap": 95, "G₀W₀'s_level_above_its_valence_band_eV": 0.89, "as_percent_of_its_gap": 85, "steps": [{"from_charge": 0, "to_charge": -1, "G₀W₀'s_level_with_the_atoms_held_eV": 1.02, "r²SCAN's_relaxation_energy_eV": 0.13}]}}}}, "HSE06": {"method": {"name": "HSE06 supercell at one k-point, with the atoms relaxed from where r²SCAN left them after a search in PBEsol, and corrected for its size, with r²SCAN's changes of energy in a larger supercell of 96 atoms at four k-points", "program": "Our DFT code, after the semilocal runs in VASP 6.6.1, with our own scripts for the search, the relaxations and the size correction", "known_error": "As it's run here, against 33 measured levels of 4d and 5d metals on a site (21 in Si or Ge), this method was 0.12 eV off on average, or 10% of the gap (32% at worst), and mostly too high, where guessing mid-gap is 26% off. Any that it didn't find in the gap (6) count as at its edge. That passed our mark. For impurities of all sorts it missed our pass mark in Ge, since it lacked over a fifth of the levels and it often mistook the change from one guest to another: 30 levels were 24% of the gap off on average, and mostly too high. The tests of the method as it's run here weren't blind: the calculation, and our rules for which values count, were refined after results on those cases had been seen, though nothing was fitted to them."}, "values": {"host_band_gap_eV": 0.91, "stable_charges": [1, 0, -1], "transition_levels": [{"charges": "+1/0", "above_valence_band_eV": 0.13, "below_conduction_band_eV": 0.78}, {"charges": "0/-1", "above_valence_band_eV": 0.84, "below_conduction_band_eV": 0.07}]}}, "DD-RSH-CAM": {"method": {"name": "DD-RSH-CAM supercell at one k-point, with the atoms relaxed from where r²SCAN left them after a search in PBEsol, and corrected for its size, with r²SCAN's changes of energy in a larger supercell of 96 atoms at four k-points", "program": "Our DFT code, after the semilocal runs in VASP 6.6.1, with our own scripts for the search, the relaxations and the size correction", "known_error": "As it's run here, against 31 measured levels of 4d and 5d metals on a site (21 in Si or Ge), this method was 0.17 eV off on average, or 13% of the gap (32% at worst), and mostly too high, where guessing mid-gap is 25% off. Any that it didn't find in the gap (6) count as at its edge. That passed our mark. It gave no value for 2 more. For impurities of all sorts it missed our pass mark in Ge, since it lacked over a fifth of the levels and it often mistook the change from one guest to another: 30 levels were 23% of the gap off on average, and mostly too high. The tests of the method as it's run here weren't blind: the calculation, and our rules for which values count, were refined after results on those cases had been seen, though nothing was fitted to them."}, "values": {"host_band_gap_eV": 0.86, "stable_charges": [1, 0, -1], "transition_levels": [{"charges": "+1/0", "above_valence_band_eV": 0.13, "below_conduction_band_eV": 0.73}, {"charges": "0/-1", "above_valence_band_eV": 0.84, "below_conduction_band_eV": 0.02}]}}}, "agreement": "The functionals r²SCAN, HSE06 and DD-RSH-CAM agree that this defect can turn positive (a donor level) or negative (an acceptor level), and that it is stable at a charge of +1, 0 and −1. A level counts here however deep it is, and needn't dope the crystal. Of the levels that can be compared, (+1/0) differs most: r²SCAN, HSE06 and DD-RSH-CAM put it 26%, 14% and 15% of the way up their gaps, and differ by 12% of the gap. These results aren't independent: the hybrids start from r²SCAN's structures and spins, or from each other's, and try no other charge, and r²SCAN takes HSE06's band edges.", "formation_energy_from_the_elements_in_mid_gap": {"about": "The guest comes from its element at 0 K, and any atom that it replaces returns to its own, so no compound limits their chemical potentials. The Fermi level is in the middle of HSE06's gap, and each method has its own lowest charge there. The elements have r²SCAN's structures and magnetic orders in each method, but for weak moments and moves worth under 0.05 eV, and any change that r²SCAN found in a larger supercell is added in each. Unless it's noted otherwise, the r²SCAN and rev-vdW-DF2 values are VASP's, shifted by our DFT code's difference from it on single points in r²SCAN. The HSE06 value comes from the same code and supercells as its levels, with no dispersion forces. The rev-vdW-DF2 value comes from single points in VASP on r²SCAN's structures and spins, at each charge within 0.5 eV of the lowest in r²SCAN. HSE06's and rev-vdW-DF2's formation energies haven't been checked against measurements. HSE06's value rests on elemental Pd, and a hybrid is poorly suited to a metal with partly filled d bands.", "r²SCAN": {"program": "VASP, shifted towards our DFT code", "charge": 0, "energy_eV": 0.99}, "HSE06": {"program": "our DFT code", "charge": 0, "energy_eV": 0.93, "by_charge_with_fermi_level_at_valence_band_top_eV": {"+1": 0.8, "0": 0.93, "−1": 1.77}}, "rev-vdW-DF2": {"program": "VASP, shifted towards our DFT code", "charge": 0, "energy_eV": 0.75}, "agreement": {"on_the_sign": "they agree", "spread_eV": 0.24, "spread_as_percent_of_the_mean_size": 27}}, "explaining_quantities": {"about": "These are for the first supercell, and the charges that came out stable, except those whose energy is only an estimate. Each functional relaxes from the last one's structure, and stops once it's predicted to gain under 8 meV more (16 in r²SCAN, after its first step), so distances may be a few hundredths of an Å off its own minimum, or still the last one's. One k-point can split bonds that should be equal, by as much as 6% for a soft centre in a narrow gap, and so a splitting of that size doesn't show a real distortion. A guest's move off its site may be false too. Orbitals are Kohn–Sham ones at the supercell's one k-point, which misses the band edges, and count from that functional's own valence-band top with no correction for the cell's charge, so they aren't transition levels. The nearest atoms needn't all be bonded.", "host_band_edges_on_r²SCAN's_structure_with_the_mean_potentials_aligned": {"r²SCAN": {"valence_band_top_eV": 0.0, "conduction_band_bottom_eV": 0.57}, "HSE06": {"valence_band_top_eV": -0.23, "conduction_band_bottom_eV": 0.69}}, "host_static_permittivity_in_r²SCAN_principal_values": [12.4, 12.4, 12.4], "r²SCAN": {"moments_and_shares": "within VASP's atomic spheres", "nearest_atoms_of_the_replaced_atom_Å": {"Si": [2.39, 2.39, 2.4, 2.4]}, "by_charge": {"+1": {"nearest_atoms_Å": {"Si": [2.36, 2.36, 2.39, 2.39]}, "guest_off_its_site_Å": 0.06, "largest_move_of_a_host_atom_Å": 0.14, "the_cell's_moment_μB": 1, "moment_on_the_guest_μB": 0.16, "highest_filled_orbital": {"eV": -0.1, "percent_on_the_guest": 28}, "lowest_empty_orbital": {"eV": 0.18, "percent_on_the_guest": 32}}, "0": {"nearest_atoms_Å": {"Si": [2.34, 2.35, 2.37, 2.37]}, "guest_off_its_site_Å": 0.05, "largest_move_of_a_host_atom_Å": 0.21, "the_cell's_moment_μB": 0, "highest_filled_orbital": {"eV": -0.05, "percent_on_the_guest": 29}, "lowest_empty_orbital": {"eV": 0.63, "percent_on_the_guest": 34}}, "-1": {"nearest_atoms_Å": {"Si": [2.33, 2.33, 2.35, 2.35]}, "guest_off_its_site_Å": 0.03, "largest_move_of_a_host_atom_Å": 0.2, "the_cell's_moment_μB": 1, "moment_on_the_guest_μB": 0.17, "highest_filled_orbital": {"eV": 0.43, "percent_on_the_guest": 34}, "lowest_empty_orbital": {"eV": 0.82, "percent_on_the_guest": 34}}}}, "HSE06": {"moments_and_shares": "Hirshfeld's and Voronoi's, in our DFT code", "nearest_atoms_of_the_replaced_atom_Å": {"Si": [2.39, 2.39, 2.4, 2.4]}, "by_charge": {"+1": {"nearest_atoms_Å": {"Si": [2.36, 2.37, 2.39, 2.4]}, "guest_off_its_site_Å": 0.06, "largest_move_of_a_host_atom_Å": 0.14, "the_cell's_moment_μB": 1, "moment_on_the_guest_μB": 0.19, "highest_filled_orbital": {"eV": -0.12, "percent_on_the_guest": 14}, "lowest_empty_orbital": {"eV": 0.48, "percent_on_the_guest": 17}}, "0": {"nearest_atoms_Å": {"Si": [2.35, 2.35, 2.37, 2.37]}, "guest_off_its_site_Å": 0.05, "largest_move_of_a_host_atom_Å": 0.23, "the_cell's_moment_μB": 0, "highest_filled_orbital": {"eV": -0.13, "percent_on_the_guest": 14}, "lowest_empty_orbital": {"eV": 1.01, "percent_on_the_guest": 18}}, "-1": {"nearest_atoms_Å": {"Si": [2.33, 2.33, 2.35, 2.35]}, "guest_off_its_site_Å": 0.03, "largest_move_of_a_host_atom_Å": 0.22, "the_cell's_moment_μB": 1, "moment_on_the_guest_μB": 0.21, "highest_filled_orbital": {"eV": 0.42, "percent_on_the_guest": 18}, "lowest_empty_orbital": {"eV": 1.16, "percent_on_the_guest": 18}}}}, "DD-RSH-CAM": {"moments_and_shares": "Hirshfeld's and Voronoi's, in our DFT code", "nearest_atoms_of_the_replaced_atom_Å": {"Si": [2.39, 2.39, 2.4, 2.4]}, "by_charge": {"+1": {"nearest_atoms_Å": {"Si": [2.36, 2.36, 2.39, 2.39]}, "guest_off_its_site_Å": 0.06, "largest_move_of_a_host_atom_Å": 0.15, "the_cell's_moment_μB": 1, "moment_on_the_guest_μB": 0.18, "highest_filled_orbital": {"eV": -0.12, "percent_on_the_guest": 13}, "lowest_empty_orbital": {"eV": 0.48, "percent_on_the_guest": 16}}, "0": {"nearest_atoms_Å": {"Si": [2.34, 2.34, 2.37, 2.37]}, "guest_off_its_site_Å": 0.05, "largest_move_of_a_host_atom_Å": 0.24, "the_cell's_moment_μB": 0, "highest_filled_orbital": {"eV": -0.13, "percent_on_the_guest": 12}, "lowest_empty_orbital": {"eV": 1.01, "percent_on_the_guest": 17}}, "-1": {"nearest_atoms_Å": {"Si": [2.32, 2.32, 2.34, 2.35]}, "guest_off_its_site_Å": 0.02, "largest_move_of_a_host_atom_Å": 0.23, "the_cell's_moment_μB": 1, "moment_on_the_guest_μB": 0.2, "highest_filled_orbital": {"eV": 0.43, "percent_on_the_guest": 17}, "lowest_empty_orbital": {"eV": 1.14, "percent_on_the_guest": 17}}}}}, "structure": {"host": {"relaxed_in": "r²SCAN", "relaxed_by": "our DFT code", "cell": {"a": 3.886, "c": 5.493}, "sites": [["Ge", "1a", 0, 0, 0], ["Si", "1c", 0.5, 0.5, 0.5], ["Si", "2g", 0, 0.5, 0.2549]], "starting_structure": "an ordered model of a disordered alloy, made by putting other elements into a structure from the Materials Project or the Crystallography Open Database and relaxing it with the learned potential PET-OMat"}, "defect_in_r²SCAN": {"supercell_vectors_Å": [[-3.886, -7.771, -5.493], [3.886, -7.771, 5.493], [-7.771, 3.886, 5.493]], "the_16_nearest_atoms_from_the_guest_by_charge_Å": {"+1": [["Si", -1.84, -0.01, -1.48], ["Si", 1.8, 0.0, -1.53], ["Si", -0.05, 1.92, 1.43], ["Si", -0.05, -1.92, 1.42], ["Ge", 3.75, -0.01, -0.04], ["Ge", -3.82, -0.01, -0.05], ["Ge", 0.0, 3.83, -0.06], ["Ge", -0.04, -3.84, -0.07], ["Si", 1.92, 1.94, 2.72], ["Si", 1.91, -1.95, 2.72], ["Si", -2.0, 1.94, 2.73], ["Si", -2.0, -1.95, 2.73], ["Si", 1.9, 1.95, -2.84], ["Si", -1.94, 1.96, -2.81], ["Si", 1.89, -1.97, -2.84], ["Si", -1.94, -1.98, -2.81]], "0": [["Si", 1.74, -0.03, -1.57], ["Si", -1.79, -0.04, -1.52], ["Si", -0.04, 1.82, 1.51], ["Si", -0.05, -1.84, 1.49], ["Ge", 3.68, -0.01, -0.03], ["Ge", -0.01, 3.73, -0.02], ["Ge", -3.77, -0.04, -0.06], ["Ge", -0.05, -3.78, 0.0], ["Si", 1.92, 1.95, 2.78], ["Si", 1.91, -1.97, 2.78], ["Si", -2.0, 1.93, 2.78], ["Si", -1.96, 1.93, -2.81], ["Si", -2.0, -1.96, 2.77], ["Si", 1.9, 1.93, -2.86], ["Si", -1.95, -2.0, -2.82], ["Si", 1.9, -1.99, -2.86]], "-1": [["Si", 0.01, 1.76, 1.53], ["Si", 0.03, -1.79, 1.5], ["Si", -1.84, -0.02, -1.45], ["Si", 1.86, -0.04, -1.44], ["Ge", 0.02, 3.72, 0.03], ["Ge", 0.01, -3.76, 0.03], ["Ge", -3.79, -0.03, -0.04], ["Ge", 3.82, -0.01, -0.01], ["Si", 1.96, 1.9, -2.77], ["Si", -1.95, 1.92, -2.77], ["Si", -1.92, -1.95, 2.79], ["Si", -1.93, -1.97, -2.77], ["Si", -1.94, 1.93, 2.8], ["Si", 1.98, -1.96, -2.79], ["Si", 1.97, 1.95, 2.81], ["Si", 1.96, -1.97, 2.81]]}}}, "notes": {"on all the methods": ["Charges from +2 to −4 were calculated, in a supercell of 48 atoms whose images lie 10.3 Å apart. There, at one mean-value k-point, away from Γ, VASP relaxed 43 defect structures with PBEsol, and then, with r²SCAN, the best at each charge that the defect held. A relaxation stops, often at its first step in the second functional, once it is predicted to gain under 4 meV more in the first or 8 meV in the second (16 after its first step), and that gain is counted. One that runs out of steps may have up to 50 meV left. The size correction (after Kumagai and Oba) uses a static permittivity of 12.4. Of the structures in PBEsol, 20 began from random distortions, at charges of +2, +1, 0, −1 and −2. Where PBEsol left other forms near the best there, the lowest few were relaxed in r²SCAN too. That stage found no clearly lower state that is counted.", "Only the nearest neighbours are listed, so longer bonds may be left out.", "Every value leaves out spin–orbit coupling, which in r²SCAN narrows the host's gap by 0.04 eV (7%).", "The host was relaxed with its symmetry kept. On a coarser k-mesh that both codes took, VASP's gap with the supercell's PAW files differs from our DFT code's in HSE06 by +0.010 eV (+1.1%), and in DD-RSH-CAM by +0.031 eV (+3.5%).", "DD-RSH-CAM's share of exact exchange comes from the electronic permittivity in r²SCAN, and wasn't made self-consistent. Fitted to the screening in the random-phase approximation on r²SCAN's bands, its inverse range is 1.23 Å⁻¹.", "The search can still miss a lower structure. In 91 settled defects of a random sample, twelve further random starting structures at each charge that they held lowered the least energy at some Fermi level by over 0.1 eV in 11, in r²SCAN's first supercell. The median of those falls was 0.4 eV (17% of the gap), and the largest 1.9 eV. Counting unstable charges too, 27 of 424 states fell by over 0.1 eV. This record's values include no such further random structures.", "To scale any error here, 0.1 eV is 11% of this crystal's gap in HSE06. The tests and other runs of ours that the methods' notes cite mostly used earlier builds of the programs."], "on r²SCAN": ["Aligned by the mean electrostatic potential, HSE06's valence-band top lies 0.23 eV below r²SCAN's, and its conduction-band bottom 0.12 eV above r²SCAN's, whose gap is 0.57 eV with the supercell's settings. Unless it is said below, a deep level stays put while those edges move, so its depth changes by that edge's shift.", "With r²SCAN, VASP also relaxed the states that are stable or nearly so in a larger supercell, of 96 atoms whose images lie 13.5 Å apart, and corrected them likewise. That changed their energies by +0.18 eV at +2, +0.25 eV at +1, +0.33 eV at 0 and +0.33 eV at −1. In that cell they and the perfect crystal were last relaxed with four k-points in place of one, which by itself changed their energies by up to 0.18 eV. The results include those changes, while the structures and the relaxation that follows a capture are the first cell's. Any other charge takes the change of the nearest one that was repeated. Counting from the valence-band top, the first cell alone gave (+1/0) at 0.16 eV; (0/−1) at 0.87 eV. A still larger cell might move the formation energy by up to as much again, either way.", "At a charge of −1, with one unpaired electron and 61% of the atoms' spin on one Pd and two Si, it has 4 Si at 2.34 Å, where Ge had 4 Si at 2.39 Å. At a charge of 0, it has 4 Si at 2.34 to 2.37 Å, where Ge had 4 Si at 2.39 Å. At a charge of +1, with one unpaired electron and 32% of the atoms' spin on one Pd, it has 4 Si at 2.36 to 2.39 Å, where Ge had 4 Si at 2.39 Å.", "These energies put the crystal 8 meV per atom above its competing phases of other formulas, which is within the functional's error, so it is taken as level with them, which narrows the chemical potentials' range or fixes them.", "At a charge of +1 the defect can capture an electron from the conduction-band bottom, which frees 0.68 eV. The atoms then move, by 2.0 amu^½ Å in mass-weighted distance, and give 0.14 eV to phonons, so the emission peaks at 0.54 eV. By the forces that set off that motion, the phonons' mean energy is 30 meV, and so the Huang–Rhys factor is 4.6. That makes the band 0.15 eV wide at half its height in the cold, and 0.21 eV at 300 K. The two states' parabolas cross 0.52 eV up, which is the classical barrier to capture without light. Any error in HSE06's gap passes into these energies. Stiff modes rule the phonons' mean energy, so the Huang–Rhys factor is a lower bound. This isn't the light of a transition within Pd's own d or f shells, which wasn't calculated. In our tests of an earlier version of this method in GaN, emission peaks were 0.15 to 0.9 eV too low, or 4 to 26% of its gap.", "Where Pd has a partly filled d or f shell, its levels are less sure, since r²SCAN misplaces such a shell.", "With the Fermi level at the valence-band top, the formation energy is 6.07 eV at a charge of −3 and 8.52 eV at −4. By these runs those charges are never stable, and in a larger cell the defect may not keep them.", "At a charge of −2, where it isn't stable, the last carriers may be the band's own, which only so small a cell holds near the defect. The level (0/−1) lies inside r²SCAN's own conduction band, and would leave the gap if it moved with that edge to HSE06's. The level (0/−1) lies so near the conduction-band bottom that the charge −1 may not be stable.", "The chemical potentials rest on energies at 0 K in r²SCAN, by our DFT code, of the elements, the host and any competing phases, each relaxed within its symmetry and searched for lower magnetic states in small cells. Those phases were picked from lists of known and predicted crystals by earlier calculations and learned potentials' estimates, so one may have been missed. Unmeasured cells that seem to be only the host with a little of the guest weren't counted."], "on HSE06": ["Our DFT code then relaxed the perfect cell and nine of the defect's structures in HSE06, on the same lattice. The perfect cell's atoms hardly moved. The valence-band top and the gap of 0.91 eV are HSE06's by our DFT code for the crystal's own cell, whose atoms were relaxed likewise, but on a k-mesh and with its symmetry kept. That narrowed the gap by 0.01 eV.", "At each structure's end our DFT code searched for a lower electronic state, with the net spin free. The atoms were held in that search, so it can miss a state that is lower only once they have moved. For the states that count it found none more than 0.03 eV lower.", "With r²SCAN, VASP also relaxed the states that are stable or nearly so in a larger supercell, of 96 atoms whose images lie 13.5 Å apart, and corrected them likewise. That changed their energies by +0.18 eV at +2, +0.25 eV at +1, +0.33 eV at 0 and +0.33 eV at −1. In that cell they and the perfect crystal were last relaxed with four k-points in place of one, which by itself changed their energies by up to 0.18 eV. HSE06 wasn't run in that cell, and its energies at those charges are given the same changes. Any other charge takes the change of the nearest one that was repeated.", "As the Fermi level rises through the gap, the defect's charge goes from +1 to 0, then −1. (+1/0) lies 0.13 eV above the valence-band top and 0.78 eV below the conduction-band bottom. (0/−1) lies 0.84 eV above the valence-band top and 0.07 eV below the conduction-band bottom.", "Counting from the valence-band top, the study from r²SCAN's energies, in HSE06's gap of 0.92 eV on r²SCAN's structure, has (+1/0) at 0.24 eV; (0/−1) at 0.88 eV.", "At a charge of −1, with one unpaired electron and 50% of the atoms' spin on one Pd and two Si, it has 4 Si at 2.33 to 2.35 Å, where Ge had 4 Si at 2.39 Å. At a charge of 0, it has 4 Si at 2.35 to 2.37 Å, where Ge had 4 Si at 2.39 Å. At a charge of +1, with one unpaired electron and 54% of the atoms' spin on one Pd and four Si, it has 4 Si at 2.36 to 2.40 Å, where Ge had 4 Si at 2.39 Å.", "The defect's own relaxation in HSE06 gained 0.01 eV at +2, 0.00 eV at +1, 0.01 eV at 0, 0.01 eV at −1, 0.01 eV at −2, 0.01 eV at −3 and 0.04 eV at −4.", "Where Pd has a partly filled d or f shell, its levels are less sure, since its starting structures and spins come from semilocal functionals, and a hybrid too can misplace such a shell.", "The level (0/−1) lies so near the conduction-band bottom that the charge −1 may not be stable."], "on DD-RSH-CAM": ["Our DFT code then relaxed the perfect cell and nine of the defect's structures in DD-RSH-CAM, on the same lattice. The perfect cell's atoms hardly moved. The valence-band top and the gap of 0.86 eV are DD-RSH-CAM's by our DFT code for the crystal's own cell, whose atoms were relaxed likewise, but on a k-mesh and with its symmetry kept. That narrowed the gap by 0.03 eV. DD-RSH-CAM's share of exact exchange falls from 100% at short range to 8% at long range, which is the inverse of the crystal's electronic permittivity, and is half way between at 0.4 Å.", "At each structure's end our DFT code searched for a lower electronic state, with the net spin free. The atoms were held in that search, so it can miss a state that is lower only once they have moved. For the states that count it found none more than 0.03 eV lower.", "With r²SCAN, VASP also relaxed the states that are stable or nearly so in a larger supercell, of 96 atoms whose images lie 13.5 Å apart, and corrected them likewise. That changed their energies by +0.18 eV at +2, +0.25 eV at +1, +0.33 eV at 0 and +0.33 eV at −1. In that cell they and the perfect crystal were last relaxed with four k-points in place of one, which by itself changed their energies by up to 0.18 eV. DD-RSH-CAM wasn't run in that cell, and its energies at those charges are given the same changes. Any other charge takes the change of the nearest one that was repeated.", "As the Fermi level rises through the gap, the defect's charge goes from +1 to 0, then −1. (+1/0) lies 0.13 eV above the valence-band top and 0.73 eV below the conduction-band bottom. (0/−1) lies 0.84 eV above the valence-band top and 0.02 eV below the conduction-band bottom.", "Counting from the valence-band top, the study from r²SCAN's energies, in HSE06's gap of 0.9 eV, has (+1/0) at 0.24 eV; (0/−1) at 0.88 eV. That puts (+1/0) 0.68 eV and (0/−1) 0.05 eV below HSE06's conduction-band bottom.", "At a charge of −1, with one unpaired electron and 48% of the atoms' spin on one Pd and two Si, it has 4 Si at 2.32 to 2.35 Å, where Ge had 4 Si at 2.39 Å. At a charge of 0, it has 4 Si at 2.34 to 2.37 Å, where Ge had 4 Si at 2.39 Å. At a charge of +1, with one unpaired electron and 52% of the atoms' spin on one Pd and four Si, it has 4 Si at 2.36 to 2.39 Å, where Ge had 4 Si at 2.39 Å.", "The defect's own relaxation in DD-RSH-CAM gained 0.01 eV at +2, 0.01 eV at +1, 0.01 eV at 0, 0.01 eV at −1, 0.01 eV at −2, 0.01 eV at −3 and 0.01 eV at −4.", "Where Pd has a partly filled d or f shell, its levels are less sure, since its starting structures and spins come from semilocal functionals, and a hybrid too can misplace such a shell.", "The level (0/−1) lies so near the conduction-band bottom that the charge −1 may not be stable."]}, "run_times": ["HSE06 single point, with a search for lower states, in our DFT code (48 atoms): 95 s on 8 vCPUs (AMD EPYC).", "HSE06 relaxation, with a search for lower states, in our DFT code, 10 runs (48 atoms): 81 to 972 s each on 8 vCPUs (AMD EPYC, Intel Xeon).", "HSE06 band edges of the host in our DFT code, 2 runs (4 atoms): 7 to 11 s each on 16 vCPUs (AMD EPYC, Intel Xeon).", "HSE06 relaxation of the host's own cell in our DFT code (4 atoms): 11 s on 8 vCPUs (Intel Xeon).", "DD-RSH-CAM single point, with a search for lower states, in our DFT code (48 atoms): 224 s on 8 vCPUs (Intel Xeon).", "DD-RSH-CAM relaxation, with a search for lower states, in our DFT code, 10 runs (48 atoms): 62 to 1,617 s each on 8 vCPUs (AMD EPYC, Intel Xeon).", "DD-RSH-CAM band edges of the host in our DFT code, 2 runs (4 atoms): 9 to 14 s each on 16 vCPUs (AMD EPYC, Intel Xeon).", "DD-RSH-CAM relaxation of the host's own cell in our DFT code (4 atoms): 11 s on 8 vCPUs (AMD EPYC).", "HSE06 single point of a reference in our DFT code, 2 runs (1 to 2 atoms): 12 to 18 s each on 8 vCPUs (AMD EPYC).", "r²SCAN single point, with a search for lower states, in our DFT code, 4 runs (48 atoms): 23 to 101 s each on 8 vCPUs (AMD EPYC, Intel Xeon).", "r²SCAN single point of a reference in our DFT code, 2 runs (1 to 2 atoms): 3 to 4 s each on 8 vCPUs (AMD EPYC).", "G₀W₀ of the host in our DFT code (4 atoms): 16 s on 16 vCPUs (Intel Xeon).", "G₀W₀ of a doped supercell in our DFT code (48 atoms): 102 s on 16 vCPUs (Intel Xeon)."]}